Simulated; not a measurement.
{"formula": "LiZrCoGe", "space_group": "F-43m", "property": "spin–orbit splittings at the band edges", "method": {"name": "r²SCAN with spin–orbit coupling", "program": "dft", "known_error": "In our tests on 11 semiconductors with no atom heavier than tellurium, r²SCAN's split-off energies were typically 5% under the measured ones (in Carrier and Wei, arXiv:cond-mat/0403409), while its gaps are usually too narrow, and its spin splittings have had only one test against measurement (Sakano et al., arXiv:1205.3005)."}, "notes": ["The bands, and so the gap, were made self-consistent with spin–orbit coupling, with no atom moved.", "Coordinates of k are in the reciprocal axes of the conventional cell.", "The remaining notes are on the crystal's structure and ground state.", "r²SCAN puts the magnetic metals Cr, Fe and Co too low in energy beside many of their compounds, so one that has been made can seem unstable, most of all where that element is among its competing phases.", "In an intermetallic compound, boride, carbide or silicide of a transition metal, the gap in r²SCAN can be too wide as well as too narrow."], "values": {"r²SCAN_gap_without_the_coupling_eV": 1.33, "r²SCAN_gap_with_the_coupling_eV": 1.32, "valence_top_at": "L", "conduction_bottom_at": "near k = (0.56, 0, 0)", "valence_spin_splitting_meV": 0, "valence_spin_splitting_coefficient_α_eV_Å": 0.07, "conduction_spin_splitting_meV": 0}, "structure": {"cell": {"a": 6.01}, "sites": [["Li", "4a", 0, 0, 0], ["Zr", "4c", 0.25, 0.25, 0.25], ["Co", "4b", 0.5, 0.5, 0.5], ["Ge", "4d", 0.75, 0.75, 0.75]], "relaxed_in": "r²SCAN", "starting_structure": "a calculated one from the Open Quantum Materials Database"}, "ground_state": {"method": "r²SCAN", "program": "dft", "energy_above_hull_meV_per_atom": 30, "magnetic_order": "none"}, "notes_on_the_results": {"notes": ["Without the coupling, neither edge is a threefold level that lies clear of the other bands, so no split-off energy is given.", "Spins at the valence edge: the band's two branches lie within 1 meV of each other. Near L they part by 2αk, with a linear coefficient α of 0.07 eV Å across [1 1 1] and next to nothing along it. The two branches carry next to no spin.", "Spins at the conduction edge: the band's two branches lie within 1 meV of each other. The edge is a valley away from the k-points at which time reversal makes them meet, so it has no linear coefficient."]}, "run_times": {"this_property": ["r²SCAN+SOC single point with band energies (4 atoms, 6×6×6 k-mesh, with a search for the band edges over many further k-points): 11 s on 4 vCPUs (Intel Xeon)."]}}